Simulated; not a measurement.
{"formula": "SrIr2GaSi", "space_group": "P4/nmm", "property": "surface energy and work function", "of": {"face": "(1 1 2)", "termination": "Si, with Ir at 0.12 Å beneath it as cut"}, "method": {"name": "r²SCAN on a slab", "program": "dft", "known_error": "In our r²SCAN tests, work functions were 0.2 eV too low on average and up to 0.7 (37 faces of 16 crystals), and five elements' mean surface energies within 21% of measurement; compounds' are untested."}, "notes": ["The surface stress is rough: in our test on one face of a metal, it went from 0.8 to 1.9 N/m with the mesh and the thickness.", "The cut breaks 11.4 Sr–Ir (3.17 to 3.31 Å), 5.7 Ir–Ga (2.56 Å), 5.7 Ir–Si (2.43 Å), 5.7 Sr–Ga (3.31 Å), 5.7 Sr–Si (3.26 Å), 2.8 Ga–Ga (2.97 Å) and 2.8 Ir–Ir (2.97 Å) bonds per nm², for the two new faces together.", "The slab is bare and stoichiometric. A learned potential (PET-OMat) chose its cut and starting positions, from which r²SCAN relaxed it. A reconstruction may have been missed, and no other thickness was tried.", "The values leave out spin–orbit coupling."], "structure": {"origin_choice": 2, "cell": {"a": 4.204, "c": 10.223}, "sites": [["Sr", "2c", 0.25, 0.25, 0.2497], ["Ir", "2a", 0.75, 0.25, 0], ["Ir", "2c", 0.25, 0.25, 0.6422], ["Ga", "2b", 0.75, 0.25, 0.5], ["Si", "2c", 0.25, 0.25, 0.8804]], "relaxed_in": "r²SCAN", "starting_structure": "a calculated one from the Open Quantum Materials Database", "slab": {"atoms": 40, "thickness_A": 10.3, "surface_cell": {"a": 5.94, "b": 11.83, "gamma": 90.0}}}, "values": {"surface_energy_J_per_m2": 1.3, "work_function_eV": 3.72, "tensile_surface_stress_averaged_over_directions_N_per_m": 1.7, "outer_atoms_move_out_from_slab_middle_A": {"Si": -0.25}}, "ground_state": {"method": "r²SCAN", "program": "dft", "energy_above_hull_meV_per_atom": 4, "magnetic_order": "none"}, "run_times": {"this_property": ["The learned potential PET-OMat, first guess at the structure, which DFT may not use (10 atoms): 11 s on 4 vCPUs (Intel Xeon).", "The learned potential PET-OMat, screening and relaxations of candidate slabs, 3 runs (at most 112 atoms): from 34 s (1 face) to 4.4 min (13 faces) on 16 vCPUs, summing to 5.8 min.", "r²SCAN relaxation in a fixed cell (40 atoms, 28 k-points, cell with vacuum, 5 steps): 49 s on 16 vCPUs (AMD EPYC).", "r²SCAN single point (40 atoms, 50 k-points, cell with vacuum): 4 s on one H100 GPU.", "r²SCAN single point, 4 runs: from 17 s (10 atoms, 1,183 k-points) to 2.1 min (10 atoms, 1,300 k-points) on 4 vCPUs, summing to 4.3 min.", "r²SCAN relaxation in a fixed cell, 3 runs (cell with vacuum): from 18 s (20 atoms, 81 k-points, 4 steps) to 53 s (40 atoms, 49 k-points, 6 steps) on 16 vCPUs (AMD EPYC), summing to 1.8 min.", "r²SCAN single point, 3 runs (cell with vacuum): from 38 s (30 atoms, 78 k-points) to 45 s (40 atoms, 100 k-points) on 16 vCPUs, summing to 2.1 min.", "Together these used 3.1 vCPU-hours and 4 s of an H100.", "These runs were for 4 cuts of its faces together."]}}